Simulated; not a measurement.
{"step": "H in the N vacancy → the vacancy + H on a nearby anion, in a cell of charge +2", "site": "a vacancy of N", "place": "0.9 Å into the GaN from interface 2, the N face, (000-1), of GaN under Al₂O₃", "stack": "Al₂O₃ on GaN(0001)", "series": ["the reactions of one N vacancy (at N11, a vacancy of N) in a stack of Al₂O₃ on GaN(0001), by the reagent", "the step H in the N vacancy → the vacancy + H on a nearby anion, in a cell of charge +2, at the N vacancy of GaN in a stack of Al₂O₃ on GaN(0001), by its depth at interface 2, the N face, (000-1), of GaN under Al₂O₃", "H in the N vacancy → the vacancy + H on a nearby anion, in a cell of charge +2, at the vacancy that N11 leaves in a stack of Al₂O₃ on Al₀.₂₅Ga₀.₇₅N(0001), and in stacks of the same bonding, by the channel's share of Al"], "model": "The clean cell has 285 atoms and is 11.5 × 11.5 Å in the plane. It repeats 13 Å of GaN and 11 Å of amorphous Al₂O₃, with no vacuum. The cell is a periodic stack of 13 Å of GaN(0001), at its own r²SCAN lattice in the plane, and 11 Å of amorphous Al₂O₃, of about 3.2 g/cm³. The channel's two faces have 14 Ga–O, 12 N–Al, 3 N–H and 1 Ga–H bonds. The film has just enough oxygen to close every shell. The learned potentials NEP89 and PET-MAD melted the film and cooled it over about 110 ps, with restraints that kept the faces' chosen bonds, the layers and a small dipole, and hindered its crystallising. It was chosen from several such quenches for a clean gap and a weak field in the channel, in r²SCAN. r²SCAN made and undid 24 defects in it, to let it settle, and relaxed its atoms and its period. A real interface has many local structures, and this is only one model. The disorder of so small a cell leaves a built-in field of about 0.9 V/nm in the film, in HSE06, which shifts its levels with depth. The Al₂O₃ has partly ordered, following the crystal, with its O in five planes, so it is no true glass, though its band edges are taken as the glass's.", "method": "Plane-wave PAW DFT in our DFT code, with waves that fade out about a cutoff of 510 eV and end at 561, the one k-point (¼, ¼, ¼) and 0.01 eV of Gaussian smearing. A model of springs sketched routes for this step, with its possible partners and the sides from which they meet. A learned potential followed those, and proposed 4 routes. The meta-GGA r²SCAN took a single point at each one's top, and relaxed the ends of each, with all atoms free in a fixed lattice. It ran a climbing-image nudged elastic band of five inner images on 2 of them, and the one with about the lowest top is given, with a preference for the named bonds and for low ends. The screened hybrid HSE06 then relaxed that route's ends and band again. The values in the double range-separated hybrid HISS are single points on HSE06's structures. A charge's periodic images are removed by this study's own solution of Komsa and Pasquarello's model for layered dielectrics. A band edge is the bulk's in the same functional, lined up by the potential in its layer. Every functional's start, top and end were solved with a search for lower electronic states. This is one step at one site of one model, and another mechanism can be lower. The energies have no vibrations, tunnelling or temperature.", "known_errors": "Against 10 measured activation energies of H₂'s reaction with dangling bonds and of the H's loss, with zero-point terms, HSE06 was 0.35 eV off on average (16% of their size). That missed our marks, but beat predicting no change between like cases. The others' mean misses were: HISS 0.36 eV (17%), r²SCAN 0.39 eV (18%). At the Si and Ge of a channel, its barriers counted from H₂ in the gas were on average 0.33 eV too low (21%), and its energies to free an H atom 0.48 eV too high (18%). Some of the measured barriers count from H₂ dissolved in the oxide, which could move that first error by 0.1 eV (6%) either way. Those are all in Si, SiGe, SiC or SiO₂, and no other material's, passivant's or step's energy was checked. In 162 cases drawn at random, a wider search from another seed found a top over 0.1 eV lower in r²SCAN for 11, by up to 1.05 eV (65% of its barrier). In 124 cases, VASP's r²SCAN barrier on the same structures differed by 0.01 eV on average (0.9%).", "notes": ["In r²SCAN another route's end, with the products placed otherwise, lies 0.38 eV under this one's, so the barrier from there is that much higher.", "The two paths differ in whether Ga29–H286 and Al178–O217 change, so some of the functionals' spread may come from that."], "conventions": "The reaction energy is the end's less the start's. Each is this route's own local minimum, with the reactants or the products side by side, and their lowest form can lie well under it. Atoms keep their numbers in the clean stack, but for added ones and the site's own H, which follow those, and z runs across the layers. Each near atom is given in one periodic image, so a bond may cross the cell's edge. An IAO charge is an atom's charge in our DFT code's intrinsic atomic orbitals. This thin cell's gap is wider than the bulk's, so it can hold a carrier on atoms that it would leave in a thick layer.", "bonds_in_HSE06": {"broken": ["Al173–O265", "O198–Al202"], "formed": ["O198–H286"]}, "barrier_eV": {"HSE06": 1.99, "HISS": 2.17, "r²SCAN": 2.0}, "reverse_barrier_eV": {"HSE06": 0.41, "HISS": 0.46, "r²SCAN": 0.31}, "reaction_energy_eV": {"HSE06": 1.58, "HISS": 1.71, "r²SCAN": 1.7}, "agreement_of_the_functionals": {"spread_of_the_barrier": "0.18 eV, or 9% of HSE06's barrier", "all_give_the_reaction_energy_one_sign": true}, "paths": {"HSE06": {"distance_along_it_angstrom": [0.0, 0.59, 1.17, 1.83, 2.22, 2.67, 3.0], "uncorrected_energy_eV": [0.0, 0.11, 0.75, 2.0, 1.63, 1.55, 1.55], "lengths_angstrom": {"Al173–O265": [2.02, 2.15, 2.42, 2.56, 2.62, 2.57, 2.5], "O198–Al202": [1.96, 1.99, 2.1, 2.32, 2.41, 2.4, 2.39], "O198–H286": [3.04, 2.68, 2.11, 1.32, 1.01, 0.98, 0.99], "Al251–H286": [2.95, 2.8, 2.53, 2.24, 2.2, 2.3, 2.35]}}, "r²SCAN": {"distance_along_it_angstrom": [0.0, 0.48, 0.89, 1.39, 1.85, 2.35, 2.95], "uncorrected_energy_eV": [0.0, 0.06, 0.34, 1.21, 2.01, 1.69, 1.67], "lengths_angstrom": {"Ga29–H286": [1.94, 2.46, 2.81, 3.1, 3.33, 3.53, 3.83], "Al173–O265": [2.03, 2.08, 2.23, 2.39, 2.48, 2.56, 2.42], "Al178–O217": [2.27, 2.4, 2.43, 2.43, 2.5, 2.45, 2.66], "O198–Al202": [1.97, 1.98, 2.02, 2.15, 2.3, 2.41, 2.37], "O198–H286": [3.05, 2.77, 2.4, 1.86, 1.3, 1.0, 0.99], "Al251–H286": [2.96, 2.84, 2.66, 2.42, 2.24, 2.23, 2.36]}}}, "hydrogen's_vibrations_in_r²SCAN": {"moving_atoms_with_all_others_held": ["H286"], "harmonic_modes_per_cm": {"start": [717, 806, 876], "top": ["1221i", 982, 1164], "end": [574, 1088, 3069]}, "zero_point_energy_to_add_eV": {"barrier": {"H": -0.016, "D": -0.011}, "reverse_barrier": {"H": -0.16, "D": -0.113}, "reaction_energy": {"H": 0.145, "D": 0.102}}}, "rates": {"about": "Estimates as (kT/h) exp(−barrier/kT), with any zero-point term above, and with no entropy or tunnelling. They are for atoms that already lie as at that end, so the supply of a reactant isn't in them. A barrier under 0.15 eV has none, nor has a path with no top between its ends, or an end that is held or that lies over a dip. The isotope ratio is from the harmonic partition functions of the modes above. An error of 0.1 eV is a factor of 18 at 125 °C, and of 6 at 400 °C.", "forward at 125 °C": {"log10_per_second": {"HSE06": -12.1, "HISS": -14.3, "r²SCAN": -12.2}, "spread_in_decades": 2.2, "rate_over_that_with_D_for_every_moving_H": 1.3}, "forward at 400 °C": {"log10_per_second": {"HSE06": -1.6, "HISS": -3.0, "r²SCAN": -1.7}, "spread_in_decades": 1.4, "rate_over_that_with_D_for_every_moving_H": 1.4}, "reverse at 125 °C": {"log10_per_second": {"HSE06": 9.8, "HISS": 9.1}, "spread_in_decades": 0.7, "rate_over_that_with_D_for_every_moving_H": 4.2}, "reverse at 400 °C": {"log10_per_second": {"HSE06": 11.3, "HISS": 10.9}, "spread_in_decades": 0.4, "rate_over_that_with_D_for_every_moving_H": 2.5}}, "electrons_in_HSE06": {"gap of GaN, eV": 3.21, "start": {"iao_charges": {"H286": -0.16, "Ga25": 0.84, "Ga29": 0.82, "Ga26": 0.82, "Al251": 1.35, "O198": -0.88}, "localised orbitals over the valence edge of GaN": [{"eV": 3.31, "spin": "both", "filling": 0.0, "largest_shares": {"H286": 0.14, "Ga29": 0.13, "Ga25": 0.08, "Ga26": 0.04}}]}, "top": {"iao_charges": {"H286": 0.2, "Ga25": 0.64, "Ga29": 0.83, "Ga26": 0.64, "Al251": 1.35, "O198": -0.81}, "localised orbitals over the valence edge of GaN": [{"eV": -0.45, "spin": "both", "filling": 1.0, "largest_shares": {"H286": 0.17, "O198": 0.09, "Ga26": 0.07, "Ga25": 0.07}}, {"eV": 3.05, "spin": "both", "filling": 0.0, "largest_shares": {"Ga29": 0.3, "H286": 0.1, "N44": 0.06, "N13": 0.06}}]}, "end": {"iao_charges": {"H286": 0.39, "Ga25": 0.61, "Ga29": 0.66, "Ga26": 0.64, "Al251": 1.36, "O198": -0.74}, "localised orbitals over the valence edge of GaN": [{"eV": -0.22, "spin": "both", "filling": 1.0, "largest_shares": {"Ga29": 0.14, "Ga26": 0.13, "Ga25": 0.12, "N40": 0.05}}, {"eV": 3.28, "spin": "both", "filling": 0.0, "largest_shares": {"Ga29": 0.17, "Ga25": 0.1, "H286": 0.05, "N7": 0.05}}]}}, "ends_in_HSE06": {"start": [{"atom": "H286", "bonds_angstrom": {}}, {"atom": "Ga25", "bonds_angstrom": {"N7": 1.897, "N10": 1.915, "N40": 1.918}, "bond_angles_degrees": [111.4, 115.9, 119.0]}, {"atom": "Ga29", "bonds_angstrom": {"N44": 1.886, "N14": 1.9, "N13": 1.913}, "bond_angles_degrees": [110.7, 112.4, 116.4]}, {"atom": "Ga26", "bonds_angstrom": {"N41": 1.888, "N12": 1.9, "N8": 1.913}, "bond_angles_degrees": [112.7, 113.5, 114.4]}, {"atom": "Al251", "bonds_angstrom": {"O250": 1.749, "O198": 1.779, "O187": 1.79, "O285": 1.8}, "bond_angles_degrees": [100.3, 107.0, 107.1, 107.9, 113.9, 119.1]}, {"atom": "O198", "bonds_angstrom": {"Al251": 1.779, "Al280": 1.805, "Al202": 1.962}, "bond_angles_degrees": [108.1, 119.8, 131.6]}], "end": [{"atom": "H286", "bonds_angstrom": {"O198": 0.988}}, {"atom": "Ga25", "bonds_angstrom": {"N40": 1.936, "N10": 1.962, "N7": 2.006}, "bond_angles_degrees": [108.1, 109.0, 115.4]}, {"atom": "Ga29", "bonds_angstrom": {"N44": 1.917, "N14": 1.952, "N13": 1.969}, "bond_angles_degrees": [106.3, 106.6, 111.1]}, {"atom": "Ga26", "bonds_angstrom": {"N41": 1.914, "N12": 1.945, "N8": 1.983}, "bond_angles_degrees": [106.4, 109.6, 110.8]}, {"atom": "Al251", "bonds_angstrom": {"O250": 1.736, "O187": 1.76, "O285": 1.782, "O198": 1.839}, "bond_angles_degrees": [100.8, 101.0, 108.5, 108.6, 115.7, 120.4]}, {"atom": "O198", "bonds_angstrom": {"H286": 0.988, "Al251": 1.839, "Al280": 1.895}, "bond_angles_degrees": [99.7, 108.8, 137.6]}]}, "near_atoms_in_HSE06_angstrom": {"start": {"H286": [0.96, 0.26, 1.04], "O198": [-0.67, -0.17, -1.49], "Ga26": [-0.48, 1.54, 1.45], "Ga25": [0.37, -1.79, 1.34], "Al251": [1.02, 0.18, -1.91], "N8": [-2.15, 0.92, 0.74], "Al280": [-2.07, 0.92, -1.13], "N7": [-1.33, -2.08, 0.54], "O187": [1.4, 1.83, -1.33], "Al202": [-1.35, -2.0, -1.63], "O285": [2.29, -1.04, -1.53], "Ga21": [-2.63, -0.87, 1.32], "Ga29": [2.81, 0.72, 1.46], "O219": [0.13, -2.88, -1.8], "N10": [1.81, -2.85, 0.66], "O270": [-1.75, 2.66, -1.36], "N40": [0.48, -1.6, 3.25], "N41": [-0.39, 1.46, 3.34], "O250": [0.9, 0.27, -3.65], "O245": [-3.48, 0.16, -1.81], "O265": [-1.77, -1.65, -3.47], "Ga56": [0.92, 0.17, 3.95], "Al257": [-0.76, -0.34, -4.13], "Al226": [4.0, -0.43, -1.25], "O235": [-1.92, 1.04, -3.73], "N44": [2.7, 0.68, 3.34], "Al203": [2.53, 0.39, -4.57], "Al173": [-3.36, -2.67, -4.2]}, "top, those over 0.1 Å from the start": {"H286": [0.0, 0.0, 0.0], "O198": [-0.5, 0.0, -1.22], "Ga26": [-0.43, 1.41, 1.43], "Ga25": [0.38, -1.6, 1.29], "Al251": [1.14, 0.26, -1.92], "O187": [1.48, 1.9, -1.35], "Al202": [-1.36, -2.11, -1.59], "O265": [-1.61, -1.53, -3.3], "Al173": [-3.58, -2.8, -4.34]}, "end, those over 0.1 Å from the start": {"H286": [-0.52, -0.44, -0.43], "O198": [-0.55, 0.0, -1.32], "Ga26": [-0.35, 1.43, 1.44], "Ga25": [0.48, -1.56, 1.35], "Al251": [1.17, 0.27, -1.91], "Al280": [-2.14, 1.01, -1.11], "O187": [1.46, 1.91, -1.36], "Al202": [-1.4, -2.2, -1.69], "Ga29": [2.64, 0.68, 1.44], "O265": [-1.65, -1.57, -3.36], "Al173": [-3.59, -2.79, -4.36]}}, "other_routes_in_r²SCAN": ["Its top lies 0.12 eV over the given one's."], "run_times": ["r²SCAN relaxation in our DFT code (285 atoms): 92 s on 16 vCPUs (AMD EPYC).", "r²SCAN single point with a search for lower states in our DFT code (285 atoms): 141 s on 16 vCPUs (AMD EPYC).", "sketches of the reaction's routes from a model of springs: 5 s on 2 vCPUs (Intel Xeon).", "searches for saddles and their ends with a learned potential, and not DFT (285 atoms): 34 s on one shared H100.", "r²SCAN single point in our DFT code, 4 runs (285 atoms): 45 to 114 s each on 16 vCPUs (AMD EPYC, Intel Xeon).", "r²SCAN relaxation of a reaction's end in our DFT code, 8 runs (285 atoms): 90 to 828 s each on 16 vCPUs (AMD EPYC, Intel Xeon).", "r²SCAN elastic band in our DFT code, 2 runs (285 atoms): 39 s each on one H100.", "r²SCAN single point with a search for lower states in our DFT code, 3 runs (285 atoms): 13 to 16 s each on one H100.", "HSE06 relaxation in our DFT code (285 atoms): 342 s on 16 vCPUs (AMD EPYC).", "HSE06 single point with a search for lower states in our DFT code (285 atoms): 611 s on 32 vCPUs (AMD EPYC).", "HSE06 relaxation of a reaction's end in our DFT code (285 atoms): 953 s on 16 vCPUs (Intel Xeon).", "HSE06 relaxation of a reaction's end in our DFT code (285 atoms): 30 s on one H100.", "HSE06 elastic band in our DFT code (285 atoms): 106 s on one H100.", "HSE06 single point with a search for lower states in our DFT code, 3 runs (285 atoms): 38 to 44 s each on one H100.", "HISS single point with a search for lower states in our DFT code, 3 runs (285 atoms): 53 to 71 s each on one H100.", "HISS single point with a search for lower states in our DFT code (285 atoms): 607 s on 32 vCPUs (AMD EPYC).", "r²SCAN displacements of hydrogen in our DFT code, 3 runs (285 atoms): 335 to 1,004 s each on 16 vCPUs (Intel Xeon, Intel Xeon 6975P-C)."]}